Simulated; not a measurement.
{"material": "amorphous La₀.₆Hf₀.₄O₁.₄₆N₀.₁₆ on 4H-SiC", "family": "amorphous insulators on GaN and silicon carbide", "design": {"channel": "4H-SiC", "host": "La", "guest": "Hf", "share": 0.4, "nitrogen": 0.1}, "what": "one periodic stack of partly crystallised La₀.₆Hf₀.₄O₁.₄₆N₀.₁₆ and 4H-SiC(0001), with two interfaces", "formula": "Hf14La21C120H24N7O61Si120", "method": "Quenched from the melt with the learned potential PET-MAD, and partly relaxed in r²SCAN with the channel's inner planes held. The barriers use this stack's line-up, HSE06 edges for the channel, and dielectric-dependent PBE0 edges for the vibrating glass. The channel is two mirrored halves, whose backs are capped with hydrogen and face each other across a gap.", "check_against_measurements": {"summary": "Barriers for holes were compared with 18 photoemission values from three groups, mostly of simple oxides on GaN. A change of insulator within one group's values was 0.63 eV off, against 1.03 eV for predicting no change, but among the metal oxides alone it was hardly better than predicting no change. Barriers for electrons failed the same check (1.6 eV off, no better than no change), and oxynitrides, the interface's own dipole and the other properties are unchecked.", "properties": {"barrier for holes": {"bar": "missed, with an error in a change of 0.63 eV, where 0.5 was allowed and predicting no change gives 1.03", "least_change_taken_as_resolved": "0.65 eV"}}, "failed": {"barrier for electrons": "an error in a change of 1.63 eV, against a bar of 0.50 and 1.60 for predicting no change"}}, "known_limit": "Against 12 measured cases on GaN and SiC, ten of this method's conduction edges were within about 0.8 eV, as often high as low. MgO's was about 3 eV too low, and that of an oxide of Al and Ti 1.5 eV too high. So a change in the barrier for electrons between insulators was no better than predicting none.", "caveats": ["By our own rule, a cell is partly crystallised if its cations' strongest Bragg peak is over half a perfect crystal's. Glassy ones have 0.15 to 0.4 of it, and some lie between.", "The hybrid's gaps of these glasses can miss those of real films by about 2 eV either way. Silica's is 9.9 eV against a measured 8.9 (Afanas'ev and Stesmans, 2000), and MgO's barriers on GaN are 2.3 eV for holes and 0.1 for electrons, against a measured 1.2 and 2.8 (Supardan and colleagues, 2019)."], "quench_ps": 13.8, "partly_crystallised": true, "strongest_bragg_peak_of_the_cations": 0.539, "barriers_ev": {"electrons": -0.256, "holes": 1.698}, "r2scan_gap_at_one_k_point_ev": 1.518, "largest_force_left_ev_angstrom": 0.503, "structure_from_learned_potential": {"lattice_angstrom": [[9.228, 5.328, 0.0], [-9.228, 5.328, 0.0], [0.0, 0.0, 45.412]], "sites_fractional": [["Si", 0.9993, 0.5036, 0.6023], ["Si", 0.17, 0.8345, 0.6046], ["Si", 0.0024, 0.0044, 0.6068], ["Si", 0.1652, 0.3418, 0.6045], ["Si", 0.3334, 0.6662, 0.5987], ["Si", 0.3404, 0.1665, 0.6033], ["Si", 0.4979, 0.4986, 0.6028], ["Si", 0.6648, 0.8273, 0.6037], ["Si", 0.5046, 0.0013, 0.6057], ["Si", 0.6695, 0.3391, 0.602], ["Si", 0.8289, 0.6662, 0.6048], ["Si", 0.8337, 0.1732, 0.6047], ["C", 0.1669, 0.6683, 0.5886], ["C", 0.3361, 0.9986, 0.5899], ["C", 0.1695, 0.1707, 0.5916], ["C", 0.3334, 0.5001, 0.5884], ["C", 0.5024, 0.8343, 0.5894], ["C", 0.5005, 0.3348, 0.5886], ["C", 0.6653, 0.6645, 0.5889], ["C", 0.8328, 0.0015, 0.5918], ["C", 0.6676, 0.1689, 0.5896], ["C", 0.8353, 0.5057, 0.5887], ["C", 0.0002, 0.8352, 0.5917], ["C", 0.9983, 0.3356, 0.589], ["Si", 0.1667, 0.667, 0.5474], ["Si", 0.3339, 0.9997, 0.5485], ["Si", 0.1668, 0.167, 0.5492], ["Si", 0.3332, 0.4996, 0.5474], ["Si", 0.5006, 0.8338, 0.5478], ["Si", 0.4998, 0.3334, 0.5477], ["Si", 0.6667, 0.6662, 0.5479], ["Si", 0.8335, 0.0004, 0.5492], ["Si", 0.6667, 0.1667, 0.5484], ["Si", 0.8336, 0.5013, 0.5478], ["Si", 0.0, 0.8341, 0.5492], ["Si", 0.9991, 0.3331, 0.548], ["C", 0.1667, 0.5, 0.5343], ["C", 0.3333, 0.8333, 0.5343], ["C", 0.1667, 1.0, 0.5343], ["C", 0.3333, 0.3333, 0.5343], ["C", 0.5, 0.6667, 0.5343], ["C", 0.5, 0.1667, 0.5343], ["C", 0.6667, 0.5, 0.5343], ["C", 0.8333, 0.8333, 0.5343], ["C", 0.6667, 1.0, 0.5343], ["C", 0.8333, 0.3333, 0.5343], ["C", 0.0, 0.6667, 0.5343], ["C", 0.0, 0.1667, 0.5343], ["Si", 0.1667, 0.5, 0.4926], ["Si", 0.3333, 0.8333, 0.4926], ["Si", 0.1667, 1.0, 0.4926], ["Si", 0.3333, 0.3333, 0.4926], ["Si", 0.5, 0.6667, 0.4926], ["Si", 0.5, 0.1667, 0.4926], ["Si", 0.6667, 0.5, 0.4926], ["Si", 0.8333, 0.8333, 0.4926], ["Si", 0.6667, 1.0, 0.4926], ["Si", 0.8333, 0.3333, 0.4926], ["Si", 0.0, 0.6667, 0.4926], ["Si", 0.0, 0.1667, 0.4926], ["C", 0.1667, 0.6667, 0.4787], ["C", 0.3333, 0.0, 0.4787], ["C", 0.1667, 0.1667, 0.4787], ["C", 0.3333, 0.5, 0.4787], ["C", 0.5, 0.8333, 0.4787], ["C", 0.5, 0.3333, 0.4787], ["C", 0.6667, 0.6667, 0.4787], ["C", 0.8333, 0.0, 0.4787], ["C", 0.6667, 0.1667, 0.4787], ["C", 0.8333, 0.5, 0.4787], ["C", 0.0, 0.8333, 0.4787], ["C", 0.0, 0.3333, 0.4787], ["Si", 0.1667, 0.6667, 0.4371], ["Si", 0.3333, 0.0, 0.4371], ["Si", 0.1667, 0.1667, 0.4371], ["Si", 0.3333, 0.5, 0.4371], ["Si", 0.5, 0.8333, 0.4371], ["Si", 0.5, 0.3333, 0.4371], ["Si", 0.6667, 0.6667, 0.4371], ["Si", 0.8333, 0.0, 0.4371], ["Si", 0.6667, 0.1667, 0.4371], ["Si", 0.8333, 0.5, 0.4371], ["Si", 0.0, 0.8333, 0.4371], ["Si", 0.0, 0.3333, 0.4371], ["C", 1.0, 0.5, 0.4234], ["C", 0.1667, 0.8333, 0.4234], ["C", 0.0, 0.0, 0.4234], ["C", 0.1667, 0.3333, 0.4234], ["C", 0.3333, 0.6667, 0.4234], ["C", 0.3333, 0.1667, 0.4234], ["C", 0.5, 0.5, 0.4234], ["C", 0.6667, 0.8333, 0.4234], ["C", 0.5, 1.0, 0.4234], ["C", 0.6667, 0.3333, 0.4234], ["C", 0.8333, 0.6667, 0.4234], ["C", 0.8333, 0.1667, 0.4234], ["Si", 1.0, 0.5, 0.3817], ["Si", 0.1667, 0.8333, 0.3817], ["Si", 0.0, 0.0, 0.3817], ["Si", 0.1667, 0.3333, 0.3817], ["Si", 0.3333, 0.6667, 0.3817], ["Si", 0.3333, 0.1667, 0.3817], ["Si", 0.5, 0.5, 0.3817], ["Si", 0.6667, 0.8333, 0.3817], ["Si", 0.5, 1.0, 0.3817], ["Si", 0.6667, 0.3333, 0.3817], ["Si", 0.8333, 0.6667, 0.3817], ["Si", 0.8333, 0.1667, 0.3817], ["C", 0.1667, 0.6667, 0.3678], ["C", 0.3333, 0.0, 0.3678], ["C", 0.1667, 0.1667, 0.3678], ["C", 0.3333, 0.5, 0.3678], ["C", 0.5, 0.8333, 0.3678], ["C", 0.5, 0.3333, 0.3678], ["C", 0.6667, 0.6667, 0.3678], ["C", 0.8333, 0.0, 0.3678], ["C", 0.6667, 0.1667, 0.3678], ["C", 0.8333, 0.5, 0.3678], ["C", 0.0, 0.8333, 0.3678], ["C", 0.0, 0.3333, 0.3678], ["H", 0.1667, 0.6667, 0.3442], ["H", 0.3333, 0.0, 0.3442], ["H", 0.1667, 0.1667, 0.3442], ["H", 0.3333, 0.5, 0.3442], ["H", 0.5, 0.8333, 0.3442], ["H", 0.5, 0.3333, 0.3442], ["H", 0.6667, 0.6667, 0.3442], ["H", 0.8333, 0.0, 0.3442], ["H", 0.6667, 0.1667, 0.3442], ["H", 0.8333, 0.5, 0.3442], ["H", 0.0, 0.8333, 0.3442], ["H", 0.0, 0.3333, 0.3442], ["Si", 0.999, 0.5035, 0.9997], ["Si", 0.1668, 0.8362, 0.9998], ["Si", 0.0049, 0.0031, 0.0], ["Si", 0.1711, 0.3293, 0.9995], ["Si", 0.3255, 0.6589, 0.0004], ["Si", 0.3415, 0.168, 0.0004], ["Si", 0.4989, 0.5038, 0.0004], ["Si", 0.6662, 0.8333, 0.0001], ["Si", 0.4943, 0.9909, 0.9989], ["Si", 0.6681, 0.3431, 0.0006], ["Si", 0.833, 0.6695, 0.0004], ["Si", 0.834, 0.1689, 0.997], ["C", 0.1645, 0.6682, 0.0139], ["C", 0.3341, 0.9984, 0.014], ["C", 0.1715, 0.1655, 0.0141], ["C", 0.3318, 0.4977, 0.0145], ["C", 0.4971, 0.8283, 0.0136], ["C", 0.5015, 0.338, 0.0144], ["C", 0.6675, 0.6686, 0.0141], ["C", 0.8347, 0.0032, 0.0126], ["C", 0.6646, 0.1676, 0.011], ["C", 0.8349, 0.5039, 0.0144], ["C", 0.9998, 0.8345, 0.0138], ["C", 0.0012, 0.3344, 0.0118], ["Si", 0.1662, 0.667, 0.0554], ["Si", 0.3334, 0.9994, 0.0554], ["Si", 0.1676, 0.1665, 0.0555], ["Si", 0.333, 0.4994, 0.0556], ["Si", 0.4993, 0.8324, 0.0553], ["Si", 0.5001, 0.3342, 0.0557], ["Si", 0.6669, 0.6671, 0.0556], ["Si", 0.8337, 0.0011, 0.0548], ["Si", 0.6664, 0.1667, 0.0544], ["Si", 0.8338, 0.5008, 0.0557], ["Si", 0.9999, 0.8335, 0.0555], ["Si", 1.0, 0.3333, 0.0545], ["C", 0.1667, 0.5, 0.0692], ["C", 0.3333, 0.8333, 0.0692], ["C", 0.1667, 1.0, 0.0692], ["C", 0.3333, 0.3333, 0.0692], ["C", 0.5, 0.6667, 0.0692], ["C", 0.5, 0.1667, 0.0692], ["C", 0.6667, 0.5, 0.0692], ["C", 0.8333, 0.8333, 0.0692], ["C", 0.6667, 1.0, 0.0692], ["C", 0.8333, 0.3333, 0.0692], ["C", 0.0, 0.6667, 0.0692], ["C", 0.0, 0.1667, 0.0692], ["Si", 0.1667, 0.5, 0.1109], ["Si", 0.3333, 0.8333, 0.1109], ["Si", 0.1667, 1.0, 0.1109], ["Si", 0.3333, 0.3333, 0.1109], ["Si", 0.5, 0.6667, 0.1109], ["Si", 0.5, 0.1667, 0.1109], ["Si", 0.6667, 0.5, 0.1109], ["Si", 0.8333, 0.8333, 0.1109], ["Si", 0.6667, 1.0, 0.1109], ["Si", 0.8333, 0.3333, 0.1109], ["Si", 0.0, 0.6667, 0.1109], ["Si", 0.0, 0.1667, 0.1109], ["C", 0.1667, 0.6667, 0.1248], ["C", 0.3333, 0.0, 0.1248], ["C", 0.1667, 0.1667, 0.1248], ["C", 0.3333, 0.5, 0.1248], ["C", 0.5, 0.8333, 0.1248], ["C", 0.5, 0.3333, 0.1248], ["C", 0.6667, 0.6667, 0.1248], ["C", 0.8333, 0.0, 0.1248], ["C", 0.6667, 0.1667, 0.1248], ["C", 0.8333, 0.5, 0.1248], ["C", 0.0, 0.8333, 0.1248], ["C", 0.0, 0.3333, 0.1248], ["Si", 0.1667, 0.6667, 0.1663], ["Si", 0.3333, 0.0, 0.1663], ["Si", 0.1667, 0.1667, 0.1663], ["Si", 0.3333, 0.5, 0.1663], ["Si", 0.5, 0.8333, 0.1663], ["Si", 0.5, 0.3333, 0.1663], ["Si", 0.6667, 0.6667, 0.1663], ["Si", 0.8333, 0.0, 0.1663], ["Si", 0.6667, 0.1667, 0.1663], ["Si", 0.8333, 0.5, 0.1663], ["Si", 0.0, 0.8333, 0.1663], ["Si", 0.0, 0.3333, 0.1663], ["C", 1.0, 0.5, 0.1801], ["C", 0.1667, 0.8333, 0.1801], ["C", 0.0, 0.0, 0.1801], ["C", 0.1667, 0.3333, 0.1801], ["C", 0.3333, 0.6667, 0.1801], ["C", 0.3333, 0.1667, 0.1801], ["C", 0.5, 0.5, 0.1801], ["C", 0.6667, 0.8333, 0.1801], ["C", 0.5, 1.0, 0.1801], ["C", 0.6667, 0.3333, 0.1801], ["C", 0.8333, 0.6667, 0.1801], ["C", 0.8333, 0.1667, 0.1801], ["Si", 1.0, 0.5, 0.2218], ["Si", 0.1667, 0.8333, 0.2218], ["Si", 0.0, 0.0, 0.2218], ["Si", 0.1667, 0.3333, 0.2218], ["Si", 0.3333, 0.6667, 0.2218], ["Si", 0.3333, 0.1667, 0.2218], ["Si", 0.5, 0.5, 0.2218], ["Si", 0.6667, 0.8333, 0.2218], ["Si", 0.5, 1.0, 0.2218], ["Si", 0.6667, 0.3333, 0.2218], ["Si", 0.8333, 0.6667, 0.2218], ["Si", 0.8333, 0.1667, 0.2218], ["C", 0.1667, 0.6667, 0.2357], ["C", 0.3333, 0.0, 0.2357], ["C", 0.1667, 0.1667, 0.2357], ["C", 0.3333, 0.5, 0.2357], ["C", 0.5, 0.8333, 0.2357], ["C", 0.5, 0.3333, 0.2357], ["C", 0.6667, 0.6667, 0.2357], ["C", 0.8333, 0.0, 0.2357], ["C", 0.6667, 0.1667, 0.2357], ["C", 0.8333, 0.5, 0.2357], ["C", 0.0, 0.8333, 0.2357], ["C", 0.0, 0.3333, 0.2357], ["H", 0.1667, 0.6667, 0.2592], ["H", 0.3333, 0.0, 0.2592], ["H", 0.1667, 0.1667, 0.2592], ["H", 0.3333, 0.5, 0.2592], ["H", 0.5, 0.8333, 0.2592], ["H", 0.5, 0.3333, 0.2592], ["H", 0.6667, 0.6667, 0.2592], ["H", 0.8333, 0.0, 0.2592], ["H", 0.6667, 0.1667, 0.2592], ["H", 0.8333, 0.5, 0.2592], ["H", 0.0, 0.8333, 0.2592], ["H", 0.0, 0.3333, 0.2592], ["O", 0.3751, 0.8271, 0.7594], ["La", 0.9971, 0.6835, 0.6754], ["N", 0.4423, 0.3116, 0.7994], ["N", 0.3577, 0.9975, 0.8841], ["N", 0.1631, 0.3692, 0.6411], ["O", 0.3188, 0.5504, 0.898], ["Hf", 0.2814, 0.359, 0.8022], ["La", 0.6297, 0.9725, 0.7451], ["N", 0.5162, 0.9924, 0.6427], ["O", 0.6383, 0.9863, 0.908], ["O", 0.4871, 0.4967, 0.6387], ["O", 0.521, 0.2324, 0.747], ["N", 0.0339, 0.1978, 0.7997], ["O", 0.238, 0.2856, 0.8465], ["O", 0.5037, 0.4225, 0.6952], ["O", 0.9675, 0.6615, 0.7442], ["O", 0.2816, 0.3996, 0.7569], ["La", 0.2174, 0.0702, 0.9281], ["O", 0.677, 0.0918, 0.7036], ["Hf", 0.4505, 0.3747, 0.7379], ["O", 0.1799, 0.3167, 0.9641], ["Hf", 0.6136, 0.2526, 0.7998], ["O", 0.6484, 0.6713, 0.9073], ["O", 0.005, 0.0156, 0.6429], ["O", 0.5137, 0.0753, 0.8265], ["O", 0.8121, 0.7562, 0.7918], ["O", 0.6708, 0.2328, 0.8835], ["Hf", 0.943, 0.3262, 0.7945], ["N", 0.0122, 0.3813, 0.8744], ["O", 0.5072, 0.5193, 0.9644], ["O", 0.8096, 0.6605, 0.6409], ["La", 0.8536, 0.7506, 0.8714], ["Hf", 0.0051, 0.6869, 0.9366], ["O", 0.0018, 0.8498, 0.9122], ["O", 0.4311, 0.5657, 0.8094], ["La", 0.0091, 0.6997, 0.8018], ["O", 0.544, 0.7329, 0.6914], ["Hf", 0.0083, 0.3724, 0.6679], ["O", 0.8429, 0.1927, 0.6411], ["O", 0.7317, 0.2026, 0.7731], ["O", 0.2462, 0.8499, 0.7022], ["Hf", 0.6242, 0.5578, 0.7981], ["La", 0.1119, 0.4221, 0.9311], ["O", 0.2395, 0.8256, 0.8221], ["La", 0.2649, 0.9758, 0.741], ["La", 0.448, 0.8059, 0.8086], ["O", 0.9612, 0.6167, 0.8515], ["Hf", 0.8439, 0.4099, 0.8689], ["O", 0.831, 0.6674, 0.9634], ["O", 0.7985, 0.3112, 0.8273], ["O", 0.9936, 0.5168, 0.9633], ["O", 0.2576, 0.1789, 0.7207], ["La", 0.8426, 0.9772, 0.931], ["O", 0.368, 0.1669, 0.965], ["O", 0.8307, 0.1687, 0.9601], ["Hf", 0.6213, 0.6193, 0.6714], ["O", 0.302, 0.6336, 0.9649], ["La", 0.2003, 0.5843, 0.7416], ["O", 0.6653, 0.8321, 0.9639], ["O", 0.8506, 0.4129, 0.689], ["La", 0.2774, 0.046, 0.8405], ["La", 0.7865, 0.4015, 0.7354], ["O", 0.5014, 0.3565, 0.9107], ["O", 0.1537, 0.5486, 0.6929], ["O", 0.4698, 0.808, 0.8586], ["O", 0.984, 0.3626, 0.7501], ["O", 0.6982, 0.9314, 0.7946], ["O", 0.8073, 0.7109, 0.6983], ["Hf", 0.8325, 0.7567, 0.7429], ["O", 0.3612, 0.1654, 0.6388], ["O", 0.012, 0.2092, 0.6924], ["O", 0.7537, 0.4668, 0.7916], ["O", 0.1474, 0.6624, 0.9133], ["O", 0.829, 0.5354, 0.9072], ["La", 0.7926, 0.991, 0.6737], ["O", 0.0682, 0.1624, 0.9031], ["La", 0.5776, 0.1963, 0.6711], ["La", 0.3691, 0.7738, 0.6661], ["O", 0.6738, 0.3724, 0.9646], ["O", 0.4842, 0.9686, 0.963], ["O", 0.1752, 0.819, 0.64], ["O", 0.6537, 0.8015, 0.6395], ["O", 0.0158, 0.0082, 0.964], ["La", 0.4583, 0.4785, 0.8741], ["O", 0.0415, 0.9439, 0.7615], ["O", 0.6763, 0.3545, 0.6369], ["O", 0.8192, 0.9373, 0.7308], ["N", 0.6281, 0.568, 0.7511], ["La", 0.61, 0.174, 0.9356], ["O", 0.1112, 0.5263, 0.798], ["O", 0.6635, 0.5759, 0.8432], ["O", 0.1577, 0.8406, 0.9634], ["Hf", 0.8943, 0.9722, 0.8089], ["La", 0.4655, 0.756, 0.9302], ["La", 0.2363, 0.2347, 0.6678], ["O", 0.8658, 0.02, 0.8508], ["Hf", 0.5458, 0.0192, 0.8711], ["O", 0.0012, 0.5165, 0.6379], ["La", 0.047, 0.1616, 0.7407], ["Hf", 0.6457, 0.5171, 0.9357], ["O", 0.0243, 0.9072, 0.831], ["La", 0.2092, 0.6656, 0.8671], ["Hf", 0.0365, 0.2125, 0.8636]]}, "structure_after_r2scan": {"lattice_angstrom": [[9.228, 5.328, 0.0], [-9.228, 5.328, 0.0], [0.0, 0.0, 45.412]], "sites_fractional": [["Si", 0.9951, 0.5002, 0.6024], ["Si", 0.1695, 0.8344, 0.6042], ["Si", 0.0027, 0.0022, 0.6071], ["Si", 0.1629, 0.3384, 0.6052], ["Si", 0.3314, 0.6644, 0.5945], ["Si", 0.3371, 0.1656, 0.6034], ["Si", 0.4977, 0.496, 0.6033], ["Si", 0.6616, 0.825, 0.6056], ["Si", 0.5009, 0.0045, 0.6044], ["Si", 0.6679, 0.3376, 0.6021], ["Si", 0.828, 0.6649, 0.605], ["Si", 0.8312, 0.1697, 0.6052], ["C", 0.1648, 0.6659, 0.5889], ["C", 0.3327, 0.9988, 0.5893], ["C", 0.1673, 0.1694, 0.5917], ["C", 0.3324, 0.498, 0.5891], ["C", 0.4999, 0.8332, 0.5903], ["C", 0.4989, 0.333, 0.5888], ["C", 0.6633, 0.6641, 0.5899], ["C", 0.8307, 0.9982, 0.5929], ["C", 0.6675, 0.1686, 0.5895], ["C", 0.8333, 0.5042, 0.5887], ["C", 0.9995, 0.8337, 0.5918], ["C", 0.9968, 0.3336, 0.5897], ["Si", 0.1656, 0.6665, 0.5469], ["Si", 0.3331, 0.0003, 0.5482], ["Si", 0.1662, 0.1667, 0.5492], ["Si", 0.333, 0.4985, 0.5471], ["Si", 0.5007, 0.8339, 0.5475], ["Si", 0.5, 0.3333, 0.5479], ["Si", 0.6667, 0.6662, 0.5484], ["Si", 0.8331, 0.9995, 0.5496], ["Si", 0.667, 0.1673, 0.5483], ["Si", 0.8331, 0.5007, 0.5479], ["Si", 0.9999, 0.834, 0.5493], ["Si", 0.9985, 0.3323, 0.5483], ["C", 0.1667, 0.5, 0.5343], ["C", 0.3333, 0.8333, 0.5343], ["C", 0.1667, 1.0, 0.5343], ["C", 0.3333, 0.3333, 0.5343], ["C", 0.5, 0.6667, 0.5343], ["C", 0.5, 0.1667, 0.5343], ["C", 0.6667, 0.5, 0.5343], ["C", 0.8333, 0.8333, 0.5343], ["C", 0.6667, 1.0, 0.5343], ["C", 0.8333, 0.3333, 0.5343], ["C", 0.0, 0.6667, 0.5343], ["C", 0.0, 0.1667, 0.5343], ["Si", 0.1667, 0.5, 0.4926], ["Si", 0.3333, 0.8333, 0.4926], ["Si", 0.1667, 1.0, 0.4926], ["Si", 0.3333, 0.3333, 0.4926], ["Si", 0.5, 0.6667, 0.4926], ["Si", 0.5, 0.1667, 0.4926], ["Si", 0.6667, 0.5, 0.4926], ["Si", 0.8333, 0.8333, 0.4926], ["Si", 0.6667, 1.0, 0.4926], ["Si", 0.8333, 0.3333, 0.4926], ["Si", 0.0, 0.6667, 0.4926], ["Si", 0.0, 0.1667, 0.4926], ["C", 0.1667, 0.6667, 0.4787], ["C", 0.3333, 0.0, 0.4787], ["C", 0.1667, 0.1667, 0.4787], ["C", 0.3333, 0.5, 0.4787], ["C", 0.5, 0.8333, 0.4787], ["C", 0.5, 0.3333, 0.4787], ["C", 0.6667, 0.6667, 0.4787], ["C", 0.8333, 0.0, 0.4787], ["C", 0.6667, 0.1667, 0.4787], ["C", 0.8333, 0.5, 0.4787], ["C", 0.0, 0.8333, 0.4787], ["C", 0.0, 0.3333, 0.4787], ["Si", 0.1667, 0.6667, 0.4371], ["Si", 0.3333, 0.0, 0.4371], ["Si", 0.1667, 0.1667, 0.4371], ["Si", 0.3333, 0.5, 0.4371], ["Si", 0.5, 0.8333, 0.4371], ["Si", 0.5, 0.3333, 0.4371], ["Si", 0.6667, 0.6667, 0.4371], ["Si", 0.8333, 0.0, 0.4371], ["Si", 0.6667, 0.1667, 0.4371], ["Si", 0.8333, 0.5, 0.4371], ["Si", 0.0, 0.8333, 0.4371], ["Si", 0.0, 0.3333, 0.4371], ["C", 1.0, 0.5, 0.4234], ["C", 0.1667, 0.8333, 0.4234], ["C", 0.0, 0.0, 0.4234], ["C", 0.1667, 0.3333, 0.4234], ["C", 0.3333, 0.6667, 0.4234], ["C", 0.3333, 0.1667, 0.4234], ["C", 0.5, 0.5, 0.4234], ["C", 0.6667, 0.8333, 0.4234], ["C", 0.5, 1.0, 0.4234], ["C", 0.6667, 0.3333, 0.4234], ["C", 0.8333, 0.6667, 0.4234], ["C", 0.8333, 0.1667, 0.4234], ["Si", 1.0, 0.5, 0.3817], ["Si", 0.1667, 0.8333, 0.3817], ["Si", 0.0, 0.0, 0.3817], ["Si", 0.1667, 0.3333, 0.3817], ["Si", 0.3333, 0.6667, 0.3817], ["Si", 0.3333, 0.1667, 0.3817], ["Si", 0.5, 0.5, 0.3817], ["Si", 0.6667, 0.8333, 0.3817], ["Si", 0.5, 1.0, 0.3817], ["Si", 0.6667, 0.3333, 0.3817], ["Si", 0.8333, 0.6667, 0.3817], ["Si", 0.8333, 0.1667, 0.3817], ["C", 0.1667, 0.6667, 0.3678], ["C", 0.3333, 0.0, 0.3678], ["C", 0.1667, 0.1667, 0.3678], ["C", 0.3333, 0.5, 0.3678], ["C", 0.5, 0.8333, 0.3678], ["C", 0.5, 0.3333, 0.3678], ["C", 0.6667, 0.6667, 0.3678], ["C", 0.8333, 0.0, 0.3678], ["C", 0.6667, 0.1667, 0.3678], ["C", 0.8333, 0.5, 0.3678], ["C", 0.0, 0.8333, 0.3678], ["C", 0.0, 0.3333, 0.3678], ["H", 0.1667, 0.6667, 0.3442], ["H", 0.3333, 0.0, 0.3442], ["H", 0.1667, 0.1667, 0.3442], ["H", 0.3333, 0.5, 0.3442], ["H", 0.5, 0.8333, 0.3442], ["H", 0.5, 0.3333, 0.3442], ["H", 0.6667, 0.6667, 0.3442], ["H", 0.8333, 0.0, 0.3442], ["H", 0.6667, 0.1667, 0.3442], ["H", 0.8333, 0.5, 0.3442], ["H", 0.0, 0.8333, 0.3442], ["H", 0.0, 0.3333, 0.3442], ["Si", 0.9997, 0.5029, 0.9999], ["Si", 0.1669, 0.8358, 0.0], ["Si", 0.0038, 0.0022, 0.9999], ["Si", 0.1711, 0.3291, 0.9998], ["Si", 0.3266, 0.6591, 0.0005], ["Si", 0.3404, 0.1669, 0.0004], ["Si", 0.4994, 0.5029, 0.0007], ["Si", 0.6659, 0.8324, 1.0], ["Si", 0.4943, 0.9907, 0.9991], ["Si", 0.668, 0.3414, 0.0008], ["Si", 0.8339, 0.6684, 0.0006], ["Si", 0.8337, 0.1689, 0.9973], ["C", 0.1652, 0.6681, 0.0139], ["C", 0.334, 0.998, 0.0141], ["C", 0.1707, 0.1647, 0.0141], ["C", 0.3322, 0.4975, 0.0146], ["C", 0.4975, 0.8282, 0.0136], ["C", 0.5012, 0.3367, 0.0144], ["C", 0.6681, 0.6682, 0.0141], ["C", 0.8342, 0.0025, 0.0125], ["C", 0.6646, 0.1669, 0.0113], ["C", 0.8351, 0.5026, 0.0144], ["C", 0.9998, 0.8342, 0.0138], ["C", 0.0013, 0.334, 0.0119], ["Si", 0.1663, 0.667, 0.0554], ["Si", 0.3332, 0.9992, 0.0554], ["Si", 0.1676, 0.1662, 0.0554], ["Si", 0.3331, 0.4993, 0.0556], ["Si", 0.4992, 0.8321, 0.0552], ["Si", 0.4999, 0.3339, 0.0556], ["Si", 0.667, 0.6671, 0.0555], ["Si", 0.8335, 0.0008, 0.0548], ["Si", 0.6662, 0.1665, 0.0544], ["Si", 0.8338, 0.5006, 0.0557], ["Si", 0.9999, 0.8335, 0.0554], ["Si", 0.0, 0.3332, 0.0546], ["C", 0.1667, 0.5, 0.0692], ["C", 0.3333, 0.8333, 0.0692], ["C", 0.1667, 1.0, 0.0692], ["C", 0.3333, 0.3333, 0.0692], ["C", 0.5, 0.6667, 0.0692], ["C", 0.5, 0.1667, 0.0692], ["C", 0.6667, 0.5, 0.0692], ["C", 0.8333, 0.8333, 0.0692], ["C", 0.6667, 1.0, 0.0692], ["C", 0.8333, 0.3333, 0.0692], ["C", 0.0, 0.6667, 0.0692], ["C", 0.0, 0.1667, 0.0692], ["Si", 0.1667, 0.5, 0.1109], ["Si", 0.3333, 0.8333, 0.1109], ["Si", 0.1667, 1.0, 0.1109], ["Si", 0.3333, 0.3333, 0.1109], ["Si", 0.5, 0.6667, 0.1109], ["Si", 0.5, 0.1667, 0.1109], ["Si", 0.6667, 0.5, 0.1109], ["Si", 0.8333, 0.8333, 0.1109], ["Si", 0.6667, 1.0, 0.1109], ["Si", 0.8333, 0.3333, 0.1109], ["Si", 0.0, 0.6667, 0.1109], ["Si", 0.0, 0.1667, 0.1109], ["C", 0.1667, 0.6667, 0.1248], ["C", 0.3333, 0.0, 0.1248], ["C", 0.1667, 0.1667, 0.1248], ["C", 0.3333, 0.5, 0.1248], ["C", 0.5, 0.8333, 0.1248], ["C", 0.5, 0.3333, 0.1248], ["C", 0.6667, 0.6667, 0.1248], ["C", 0.8333, 0.0, 0.1248], ["C", 0.6667, 0.1667, 0.1248], ["C", 0.8333, 0.5, 0.1248], ["C", 0.0, 0.8333, 0.1248], ["C", 0.0, 0.3333, 0.1248], ["Si", 0.1667, 0.6667, 0.1663], ["Si", 0.3333, 0.0, 0.1663], ["Si", 0.1667, 0.1667, 0.1663], ["Si", 0.3333, 0.5, 0.1663], ["Si", 0.5, 0.8333, 0.1663], ["Si", 0.5, 0.3333, 0.1663], ["Si", 0.6667, 0.6667, 0.1663], ["Si", 0.8333, 0.0, 0.1663], ["Si", 0.6667, 0.1667, 0.1663], ["Si", 0.8333, 0.5, 0.1663], ["Si", 0.0, 0.8333, 0.1663], ["Si", 0.0, 0.3333, 0.1663], ["C", 1.0, 0.5, 0.1801], ["C", 0.1667, 0.8333, 0.1801], ["C", 0.0, 0.0, 0.1801], ["C", 0.1667, 0.3333, 0.1801], ["C", 0.3333, 0.6667, 0.1801], ["C", 0.3333, 0.1667, 0.1801], ["C", 0.5, 0.5, 0.1801], ["C", 0.6667, 0.8333, 0.1801], ["C", 0.5, 1.0, 0.1801], ["C", 0.6667, 0.3333, 0.1801], ["C", 0.8333, 0.6667, 0.1801], ["C", 0.8333, 0.1667, 0.1801], ["Si", 1.0, 0.5, 0.2218], ["Si", 0.1667, 0.8333, 0.2218], ["Si", 0.0, 0.0, 0.2218], ["Si", 0.1667, 0.3333, 0.2218], ["Si", 0.3333, 0.6667, 0.2218], ["Si", 0.3333, 0.1667, 0.2218], ["Si", 0.5, 0.5, 0.2218], ["Si", 0.6667, 0.8333, 0.2218], ["Si", 0.5, 1.0, 0.2218], ["Si", 0.6667, 0.3333, 0.2218], ["Si", 0.8333, 0.6667, 0.2218], ["Si", 0.8333, 0.1667, 0.2218], ["C", 0.1667, 0.6667, 0.2357], ["C", 0.3333, 0.0, 0.2357], ["C", 0.1667, 0.1667, 0.2357], ["C", 0.3333, 0.5, 0.2357], ["C", 0.5, 0.8333, 0.2357], ["C", 0.5, 0.3333, 0.2357], ["C", 0.6667, 0.6667, 0.2357], ["C", 0.8333, 0.0, 0.2357], ["C", 0.6667, 0.1667, 0.2357], ["C", 0.8333, 0.5, 0.2357], ["C", 0.0, 0.8333, 0.2357], ["C", 0.0, 0.3333, 0.2357], ["H", 0.1667, 0.6667, 0.2592], ["H", 0.3333, 0.0, 0.2592], ["H", 0.1667, 0.1667, 0.2592], ["H", 0.3333, 0.5, 0.2592], ["H", 0.5, 0.8333, 0.2592], ["H", 0.5, 0.3333, 0.2592], ["H", 0.6667, 0.6667, 0.2592], ["H", 0.8333, 0.0, 0.2592], ["H", 0.6667, 0.1667, 0.2592], ["H", 0.8333, 0.5, 0.2592], ["H", 0.0, 0.8333, 0.2592], ["H", 0.0, 0.3333, 0.2592], ["O", 0.391, 0.8214, 0.755], ["La", 0.0009, 0.6918, 0.6736], ["N", 0.4508, 0.3174, 0.797], ["N", 0.3546, 0.0142, 0.8807], ["N", 0.1625, 0.3632, 0.6422], ["O", 0.3197, 0.5391, 0.897], ["Hf", 0.2785, 0.3765, 0.804], ["La", 0.636, 0.0035, 0.7448], ["N", 0.5083, 0.001, 0.6409], ["O", 0.6239, 0.982, 0.9073], ["O", 0.4832, 0.4884, 0.6393], ["O", 0.5454, 0.2208, 0.7503], ["N", 0.0362, 0.202, 0.8003], ["O", 0.2414, 0.2825, 0.8462], ["O", 0.5063, 0.3999, 0.6975], ["O", 0.9715, 0.6987, 0.7437], ["O", 0.2895, 0.3952, 0.7576], ["La", 0.2148, 0.0699, 0.9277], ["O", 0.6256, 0.0207, 0.6969], ["Hf", 0.4544, 0.3521, 0.7426], ["O", 0.1793, 0.316, 0.9643], ["Hf", 0.6236, 0.2545, 0.7968], ["O", 0.6477, 0.6664, 0.907], ["O", 0.0093, 0.0108, 0.6435], ["O", 0.5209, 0.0797, 0.824], ["O", 0.7998, 0.7521, 0.7926], ["O", 0.671, 0.2334, 0.8833], ["Hf", 0.9645, 0.3448, 0.7978], ["N", 0.0045, 0.3743, 0.8759], ["O", 0.5094, 0.518, 0.9647], ["O", 0.8112, 0.6608, 0.6411], ["La", 0.8575, 0.7497, 0.8724], ["Hf", 0.0109, 0.6854, 0.9365], ["O", 0.0007, 0.8468, 0.9128], ["O", 0.452, 0.574, 0.8124], ["La", 0.9992, 0.7067, 0.8026], ["O", 0.4853, 0.6678, 0.6936], ["Hf", 0.0037, 0.3674, 0.6674], ["O", 0.8409, 0.1859, 0.6419], ["O", 0.7717, 0.2259, 0.7718], ["O", 0.2403, 0.8562, 0.7019], ["Hf", 0.6248, 0.5491, 0.7995], ["La", 0.111, 0.4183, 0.9314], ["O", 0.2415, 0.8459, 0.8082], ["La", 0.2361, 0.9402, 0.7444], ["La", 0.4483, 0.8042, 0.8068], ["O", 0.9765, 0.6206, 0.8516], ["Hf", 0.841, 0.4111, 0.8687], ["O", 0.8341, 0.6645, 0.9637], ["O", 0.8055, 0.3156, 0.8273], ["O", 0.9963, 0.5159, 0.9634], ["O", 0.2601, 0.1625, 0.7255], ["La", 0.8399, 0.9835, 0.9314], ["O", 0.3645, 0.164, 0.9649], ["O", 0.8307, 0.1699, 0.9602], ["Hf", 0.6034, 0.5985, 0.674], ["O", 0.305, 0.6343, 0.965], ["La", 0.2543, 0.5876, 0.7337], ["O", 0.6645, 0.8314, 0.9637], ["O", 0.832, 0.3754, 0.6913], ["La", 0.2783, 0.0535, 0.8354], ["La", 0.8201, 0.4354, 0.7371], ["O", 0.5061, 0.3521, 0.9125], ["O", 0.1337, 0.5525, 0.6922], ["O", 0.4579, 0.8122, 0.8567], ["O", 0.0273, 0.4292, 0.7564], ["O", 0.6972, 0.9345, 0.7933], ["O", 0.7964, 0.718, 0.6982], ["Hf", 0.8163, 0.7606, 0.7432], ["O", 0.3533, 0.1645, 0.6392], ["O", 0.0181, 0.2165, 0.6947], ["O", 0.7676, 0.4711, 0.791], ["O", 0.1568, 0.6641, 0.9129], ["O", 0.8329, 0.536, 0.9074], ["La", 0.8107, 0.9837, 0.6745], ["O", 0.0677, 0.1624, 0.903], ["La", 0.5809, 0.1987, 0.6719], ["La", 0.3909, 0.8059, 0.6682], ["O", 0.6744, 0.3692, 0.9647], ["O", 0.4845, 0.969, 0.9631], ["O", 0.1772, 0.8162, 0.6396], ["O", 0.642, 0.7998, 0.642], ["O", 0.0118, 0.0072, 0.9638], ["La", 0.4643, 0.4655, 0.8749], ["O", 0.0217, 0.9569, 0.7678], ["O", 0.6745, 0.3535, 0.6372], ["O", 0.8161, 0.9474, 0.7302], ["N", 0.6285, 0.559, 0.7514], ["La", 0.6022, 0.1716, 0.9352], ["O", 0.1675, 0.5008, 0.8115], ["O", 0.6766, 0.5527, 0.8443], ["O", 0.1574, 0.8391, 0.9636], ["Hf", 0.8934, 0.9729, 0.8075], ["La", 0.4628, 0.7513, 0.9295], ["La", 0.2477, 0.2426, 0.6697], ["O", 0.8677, 0.0201, 0.8507], ["Hf", 0.5386, 0.0239, 0.8694], ["O", 0.9948, 0.5119, 0.6383], ["La", 0.0533, 0.1663, 0.7434], ["Hf", 0.6504, 0.5188, 0.9367], ["O", 0.0191, 0.9028, 0.8313], ["La", 0.2074, 0.644, 0.866], ["Hf", 0.0361, 0.2107, 0.8634]]}, "definitions": "The barrier for holes is the channel's valence edge less the insulator's, and that for electrons is the insulator's conduction edge less the channel's. By our own rule, the glass's valence edge passes over one filled level for every 20 anions, which in oxides usually puts it 0.2 to 0.7 eV under the highest, and with nitrogen can put it further. Its conduction edge passes over up to as many empty levels that are spread over fewer than ten atoms.", "run_times": ["r²SCAN and HSE06 on the channel's crystal (8 atoms): 8 s on 16 vCPUs (Intel Xeon).", "melt, quench and vibrations of the glass with PET-MAD, 6 runs (97 atoms): 1,845 to 2,354 s each on 4 vCPUs (AMD EPYC).", "r²SCAN relaxation of the glass in the DFT code, 6 runs (97 atoms): 405 to 953 s each on 16 vCPUs (AMD EPYC, Intel Xeon).", "levels of the glass in the DFT code, once with HSE06 and twice with dielectric-dependent PBE0, 6 runs (97 atoms): 450 to 757 s each on 16 vCPUs (AMD EPYC, Intel Xeon).", "melt and quench of the insulator on the channel with PET-MAD, 10 runs (271 atoms): 576 to 1,571 s each on 16 vCPUs (AMD EPYC, Intel Xeon).", "r²SCAN relaxation of the stack in the DFT code, 10 runs (367 atoms): 285 to 672 s each on 16 vCPUs (AMD EPYC, Intel Xeon)."]}